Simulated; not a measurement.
{"property": "migration barrier of a dopant or an impurity", "host": "YOF", "host_structure": "rhombohedral", "guest": "Zn", "defect": "interstitial Zn", "charge": 0, "unpaired_electrons": 0, "choice_of_charge": "A rough first look in r²SCAN tried the charges +2 and 0. This one was taken as the lowest of those over part of the gap. It needn't be the stable one at a given Fermi level.", "definition": "The highest point of the lowest path that was found on which the guest can travel without end in at least one direction, counted from the defect's lowest form (a form is a relaxed local minimum), at a fixed charge and spin. As for diffusion in equilibrium, the path needn't pass through that form, though a guest that starts there has to get out of it first. The guest may take a host atom's site while that atom stays beside it (within 3.3 Å for the lowest form, unless the path has a lower one, and about 4.7 Å on the way, or 0.3 Å more in the larger cell). It leaves out the energy to form the defect, and any trapping at others.", "method": "Plane-wave PAW DFT in our DFT code, on the host's r²SCAN lattice, with the supercell fixed and all atoms free. Forms were relaxed from many starts and joined by climbing-image elastic bands, in r²SCAN at 420 eV, in 96 sites with one mean-value k-point. The search then went on from its low forms and hops in 288 sites with the Γ point. In all it took 101 relaxations and 73 bands in r²SCAN. r²SCAN's barrier is from single points on the deciding structures, at 520 eV with one mean-value k-point. HSE06's adds to each of those the change from r²SCAN to HSE06 in the 96-site cell, where both relaxed the forms and the bands. HSE06 had no search of its own. The barrier has no spin polarisation. Single points at 420 eV, with the searches' k-points, then tested the lowest form and the highest saddle against r²SCAN's triplet and, if that lay under 2.5 eV above, against a start with opposite spins. Warnings about magnetism can come from those. There is no zero-point, thermal, spin–orbit or added dispersion term.", "known_errors": "Against measured barriers of interstitials, r²SCAN missed 13 in covalent semiconductors, mostly silicon, by 0.11 eV on average (at worst 0.75 too low); 5 of H, Li and He in TiO₂, SnO₂ and In₂O₃ by 0.42 eV on average (at worst 1.15 too low); and 10 loosely measured ones, most in nitrides, by 0.43 eV on average (at worst 1.15 too low). HSE06 did about as well. None was of a halogen or in HfO₂, ZrO₂ or Al₂O₃, and a measured barrier can include trapping or be along a harder direction. The search can miss a lower form or path. A second one, with other random starts and twice the effort, moved 3 of 97 barriers by over 0.1 eV. VASP, on the same structures, came within 0.02 eV of 18 r²SCAN barriers of closed-shell defects in hosts with a gap, on average, and 0.11 at worst.", "migration_barrier_eV": {"r2SCAN": 0.87, "HSE06": 0.9}, "r2SCAN_barrier_is_for_travel": "within the (0 0 1) plane", "directions": {"about": "These are r²SCAN's as relaxed, and those by extent count from form A. Directions and planes are in the conventional cell, and stand for their equivalents, which together may span more dimensions than one path does. All but the lowest had a lighter search, and so are upper bounds.", "r2SCAN_barriers_by_extent_of_travel_eV": {"within the (0 0 1) plane": 0.87, "in all three dimensions": 2.19}}, "path": {"about": "Structures and energies here are r²SCAN's as relaxed, before the final single points, and energies count from form A. A letter stands for all of a form's copies by symmetry, and a hop may be taken either way. Up to five of the lowest forms are listed, with those on the path. Other atoms than those named may lie well off their sites.", "forms": {"A": {"r2SCAN_energy_eV": 0.0, "is": "Zn between the sites. Nearest to the guest are 2 O at 2.42 to 2.45 Å, 6 F at 2.45 to 2.46 Å and 6 Y at 2.88 to 2.89 Å."}, "B": {"r2SCAN_energy_eV": 0.26, "is": "Zn between the sites. Nearest to the guest are 3 O at 2.14 to 2.35 Å, 2 F at 2.58 to 2.61 Å, 1 O at 2.60 Å and 3 Y at 2.62 to 2.67 Å."}, "C": {"r2SCAN_energy_eV": 0.45, "is": "Zn between the sites, with a displaced F atom 3.3 Å from it. Nearest to the guest are 4 F at 2.35 to 2.50 Å, 2 O at 2.36 to 2.37 Å, 3 Y at 2.71 to 2.75 Å and 1 F at 2.75 Å."}, "D": {"r2SCAN_energy_eV": 0.68, "is": "Zn between the sites, with a displaced F atom 3.1 Å from it, and a host atom on another element's site. Nearest to the guest are 2 O at 2.07 to 2.18 Å and 4 F at 2.39 to 2.58 Å."}, "E": {"r2SCAN_energy_eV": 1.07, "is": "Zn 0.6 Å from a site of F, with a displaced F atom 1.9 Å from it. Nearest to the guest are 1 F at 1.95 Å, 2 F at 2.35 Å and 1 O at 2.38 Å."}}, "hops": [{"hop": 1, "between": ["A", "C"], "largest_moves": "F by 2.2 Å and Zn by 0.5 Å", "r2SCAN_energies_along_it_eV": [0.0, 0.16, 0.43, 0.57, 0.5, 0.45]}, {"hop": 2, "between": ["C", "C"], "largest_moves": "Zn by 3.0 Å", "r2SCAN_energies_along_it_eV": [0.45, 0.54, 0.71, 0.85, 0.87, 0.84, 0.71, 0.54, 0.45], "is_the_highest": true}], "a_sequence_of_hops_that_repeats": [1, 2, 1], "at_the_highest_saddle": "Nearest to the guest are 3 F at 2.47 to 2.53 Å, 4 Y at 2.64 to 2.72 Å, 1 F at 2.76 Å and 3 O at 2.80 to 2.86 Å."}, "r2SCAN_as_relaxed_by_sites_in_the_supercell_eV": {"96": 0.85, "288": 0.87, "96, for the larger cell's form and saddle": 0.85}, "structures": {"about": "The cells are the host's r²SCAN ones. The atoms are those within 4.5 Å of the guest, in Å from it, as r²SCAN relaxed them. The saddle needn't lie beside the lowest form.", "space_group": "R-3m (166)", "conventional_cell_ang": [[3.796, 0.0, 0.0], [-1.898, 3.288, 0.0], [0.0, 0.0, 18.905]], "supercell_ang": [[15.185, 0.0, 0.0], [7.593, 13.151, 0.0], [0.0, 0.0, 18.905]], "lowest_form": ["Zn 0.00 0.00 0.00", "O 0.00 0.00 -2.42", "F -2.02 1.17 -0.72", "F 0.00 -2.34 -0.72", "O 0.00 0.00 2.45", "F -2.03 -1.17 0.73", "F 2.03 1.17 -0.72", "F 2.03 -1.17 0.73", "F 0.00 2.34 0.73", "Y -1.95 -1.13 -1.80", "Y 1.95 -1.12 -1.80", "Y 0.00 2.25 -1.80", "Y 0.00 -2.25 1.82", "Y -1.94 1.12 1.82", "Y 1.95 1.12 1.82", "O -3.81 -0.01 -2.32", "O -1.91 -3.30 -2.32", "O 1.92 -3.30 -2.32", "O -1.90 3.31 -2.32", "F -3.82 -2.20 -0.72", "O 1.90 3.31 -2.32", "O 3.82 -0.01 -2.32", "F 0.00 -4.41 0.73", "F -3.82 2.21 0.73", "F 3.82 -2.20 -0.72", "F 0.00 4.41 -0.72", "O -3.81 0.01 2.34", "O -1.90 -3.31 2.34", "F 3.82 2.21 0.73", "O 1.90 -3.31 2.34", "O -1.91 3.30 2.34", "O 3.82 0.01 2.34", "O 1.92 3.30 2.34"], "highest_saddle": ["Zn 0.00 0.00 0.00", "F 1.84 -1.03 -1.29", "F -1.85 -1.03 -1.29", "F 0.00 2.17 -1.30", "Y 0.00 0.05 -2.64", "Y 2.03 -1.13 1.37", "Y -2.03 -1.13 1.37", "Y 0.00 2.36 1.36", "F 0.00 0.04 2.76", "O 0.00 -2.22 1.71", "O 1.96 1.16 1.72", "O -1.96 1.16 1.72", "O 0.00 -2.15 -2.94", "O 1.90 1.13 -2.95", "O -1.90 1.13 -2.95", "F 1.96 -3.21 0.15", "F -1.96 -3.21 0.15", "F 3.80 -0.03 0.15", "F -3.80 -0.03 0.15", "F 1.84 3.35 0.15", "F -1.84 3.35 0.15", "O 2.04 -1.14 3.56", "O -2.04 -1.14 3.56", "O 0.00 2.39 3.55", "Y 1.89 -3.24 -2.29", "Y -1.90 -3.24 -2.29", "Y 3.78 0.03 -2.30", "Y -3.79 0.03 -2.30", "Y 1.89 3.32 -2.30", "Y -1.89 3.32 -2.30", "F 0.00 -4.29 -1.22"]}, "warnings_in_any_run_including_those_set_aside": {"cutoff_below_recommended": "The cutoff of 420 eV is below the recommended 500 eV.", "changed_orbitals": "An atom's p, d or f electrons moved to other orbitals or atoms between two SCF runs.", "neb_end_point": "The last end point is at least 0.075 eV higher than another geometry on the same side of the energy maximum, so the barrier from this end point is underestimated.", "lost_moment": "An atom or the cell lost its initial magnetic moment."}, "run_times": ["a first look at one charge, with several r²SCAN relaxations side by side, in our DFT code (97 atoms): 238 s on 16 vCPUs (AMD EPYC).", "a stretch of the search, which is many r²SCAN relaxations and elastic bands, in our DFT code, 3 runs (97 to 289 atoms): 3,113 to 6,260 s each on 16 vCPUs (AMD EPYC).", "r²SCAN single point, in our DFT code, 2 runs (97 atoms): 27 to 50 s each on 16 vCPUs (AMD EPYC).", "r²SCAN single point, at the higher cutoff and on the finer mesh, in our DFT code, 3 runs (289 atoms): 115 to 126 s each on 16 vCPUs (AMD EPYC).", "relaxations in r²SCAN and then in HSE06, in our DFT code (97 atoms): 110 s on 16 vCPUs (AMD EPYC).", "elastic bands in r²SCAN and then in HSE06, with their ends' relaxations, in our DFT code, 2 runs (97 atoms): 605 to 839 s each on 16 vCPUs (AMD EPYC).", "HSE06 single point, in our DFT code (97 atoms): 78 s on 16 vCPUs (AMD EPYC).", "r²SCAN single points that test a closed shell against spin-polarised states, in our DFT code (289 atoms): 690 s on 16 vCPUs (AMD EPYC).", "r²SCAN and HSE06 single points that test a closed shell against spin-polarised states, in our DFT code, 2 runs (97 atoms): 305 to 358 s each on 16 vCPUs (AMD EPYC)."]}